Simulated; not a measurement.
{"formula": "BaMgAsF", "space_group": "P4/nmm", "property": "point defect", "of": {"defect": "F on As's site"}, "method": {"name": "r²SCAN supercell at one k-point, searched from several starting structures in PBEsol, relaxed in VASP, given its energies by single points in our DFT code, corrected for its size, and set against HSE06's band edges", "program": "VASP 6.6.1 for the supercells' structures, with our DFT code for their energies, our DFT code for the band edges and the permittivity, and pydefect 0.10.1 for the correction", "known_error": "This sort of defect wasn't checked systematically, but donors' levels deeper than 0.1 eV were 0.4 eV from measured ones on average, and anion vacancies' 0.6 eV; formation energies were 0.5 eV off for Schottky and Frenkel pairs, nearly all in halides, and a like calculation of neutral oxygen vacancies was 0.8 eV off. All those tests but the oxygen vacancies' had VASP's energies for the supercells, and not our DFT code's. The cells weren't relaxed again in our DFT code, which would usually change the energies only slightly. A capture's relaxation and emission peak are more sensitive to that."}, "notes": ["Charges from +2 to 0 were calculated, in a supercell of 48 atoms whose images lie 9.8 Å apart. There, at one mean-value k-point, away from Γ, VASP relaxed nine defect structures with PBEsol, and then, with r²SCAN, the best at each charge that the defect held. A relaxation stops, often at its first step in the second functional, once it is predicted to gain under 4 meV more in the first or 8 meV in the second, and that gain is counted. One that runs out of steps may have up to 50 meV left. The size correction (after Kumagai and Oba) uses a static permittivity of 13.1 to 13.7 by axis.", "Only the nearest neighbours are listed, so longer bonds may be left out.", "The remaining notes are on the crystal's structure and ground state.", "The gap in r²SCAN is typically 20 to 30% too narrow, by our tests."], "caution": "Some of these results are doubtful; see the notes after them.", "structure": {"origin_choice": 2, "cell": {"a": 4.397, "c": 9.608}, "sites": [["Ba", "2c", 0.25, 0.25, 0.346], ["Mg", "2a", 0.75, 0.25, 0], ["As", "2c", 0.25, 0.25, 0.8401], ["F", "2b", 0.75, 0.25, 0.5]], "relaxed_in": "r²SCAN", "starting_structure": "a calculated one, made by putting other elements into a structure from the Materials Project or the Crystallography Open Database and relaxing it with the learned potential PET-OMat"}, "values": {"host_band_gap_eV": 2.2, "stable_charges": [2, 1, 0], "further_charges_may_be_stable": true, "transition_levels": [{"charges": "+2/+1", "above_valence_band_eV": 0.96, "below_conduction_band_eV": 1.24}, {"charges": "+1/0", "above_valence_band_eV": 1.48, "below_conduction_band_eV": 0.72}], "formation_energy_with_fermi_level_at_valence_band_top_eV": {"+2": -0.68, "+1": 0.28, "0": 1.76}, "formation_energy_with_fermi_level_in_mid_gap_eV": 1.38, "growth_for_these_energies": {"favours_the_defect": "most", "chemical_potentials_from_elements_at_0_K_eV": {"F": -5.78, "As": -2.52}, "in_equilibrium_with": ["elemental Mg", "solid BaF₂ from the Materials Project"]}, "opposite_growth": {"chemical_potentials_from_elements_at_0_K_eV": {"F": -5.13, "As": -0.19}, "in_equilibrium_with": ["solid BaMg₂As₂ from the Materials Project", "solid BaAs₂ from the Materials Project"], "adds_to_formation_energy_eV": 1.68}, "unpaired_electrons": {"+2": 0, "+1": 1, "0": 0}, "capture_of_a_carrier": {"charge_before": 2, "captures": "electron", "zero_phonon_line_eV": 1.24, "relaxation_energy_eV": 0.91, "mean_phonon_energy_meV": 17, "huang_rhys_factor": 55.1, "classical_barrier_to_nonradiative_capture_eV": 0.03, "emission_peak_if_radiative_eV": null, "emission_width_at_300_K_eV": null}}, "ground_state": {"method": "r²SCAN", "program": "our DFT code", "energy_above_hull_meV_per_atom": 0, "magnetic_order": "none"}, "notes_on_the_results": {"notes": ["Aligned by the mean electrostatic potential, HSE06's valence-band top lies 0.24 eV below r²SCAN's, and its conduction-band bottom 0.02 eV above r²SCAN's, whose gap is 1.93 eV with the supercell's settings. Unless it is said below, a deep level stays put while those edges move, so its depth changes by that edge's shift.", "The formation energies and levels are from single points in our DFT code with r²SCAN, at the same k-point, on the structures that VASP relaxed: the perfect cell's and the defect's at charges of +2, +1 and 0. The elements' energies are our DFT code's too, as the chemical potentials are. The structures, the spins, the orbitals that decide which states count and the relaxation that follows a capture are VASP's. So are r²SCAN's own gap and band edges above.", "At a charge of +2, it has 4 Mg at 2.17 to 2.47 Å, where As had 4 Mg at 2.68 Å and 4 Ba at 3.59 Å (of which 4 Ba are now 4.25 to 4.48 Å away), and lies 1.1 Å off the site. At a charge of +1, with one unpaired electron and 56% of the atoms' spin on two As, two Mg and one F, it has 2 Mg at 1.99 Å and 1 Ba at 2.76 Å, where As had 4 Mg at 2.68 Å and 4 Ba at 3.59 Å (of which 3 Ba are now 4.00 to 4.95 Å away and 2 Mg are now 3.59 to 3.64 Å away), and lies 1.3 Å off the site. At a charge of 0, it has 2 Mg at 1.98 Å and 1 Ba at 2.64 Å, where As had 4 Mg at 2.68 Å and 4 Ba at 3.59 Å (of which 3 Ba are now 4.00 to 5.08 Å away and 2 Mg are now 3.68 to 3.74 Å away), and lies 1.5 Å off the site.", "At a charge of +2 the defect can capture an electron from the conduction-band bottom, which frees 1.24 eV. The atoms then move, by 7.0 amu^½ Å in mass-weighted distance, and give 0.91 eV to phonons, so the emission peaks at 0.32 eV. Of that relaxation, 0.22 eV is the correction for the cell's size, mostly for the ions' polarisation beyond it. The motion and its forces are only those within the cell. By the forces that set off that motion, the phonons' mean energy is 17 meV, and so the Huang–Rhys factor is 55. That makes the band 0.29 eV wide at half its height in the cold, and 0.52 eV at 300 K. The two states' parabolas cross 0.03 eV up, which is the classical barrier to capture without light. Any error in HSE06's gap passes into these energies. Stiff modes rule the phonons' mean energy, so the Huang–Rhys factor is a lower bound. By these energies so much of what the capture frees goes to phonons that it would hardly give light, so its peak and width are only for information. In our tests in GaN, this method's emission peaks were 0.15 to 0.9 eV too low.", "No run was made at a negative charge, since the search stops where PBEsol shows no level of the defect's own for more electrons, so such a state isn't ruled out.", "F₂ is taken as no richer than at 1000 K and 1 bar, and all else is at 0 K. With the Fermi level less than 0.34 eV above the valence-band top its energy is below zero, so it would form until it had pushed the Fermi level back."]}, "run_times": {"this_property": ["Our DFT code, r²SCAN single point (8 atoms, 64 k-points): 8 s on 4 vCPUs (AMD EPYC).", "Our DFT code, HSE06 single point (8 atoms, 64 k-points): 23 s on 16 vCPUs (AMD EPYC).", "Our DFT code, r²SCAN single point with band energies (8 atoms, 147 k-points, bands at 4 k-points): 8 s on 4 vCPUs (AMD EPYC).", "Our DFT code, r²SCAN DFPT Γ-point phonons, permittivity and Born charges with their ground state (8 atoms, 72 k-points, further k-points of its own for the field's response): 32 s on 16 vCPUs (AMD EPYC).", "pydefect, finite-size charge corrections, 9 runs: 3 to 4 s each on 4 vCPUs (AMD EPYC), summing to 28 s.", "Our DFT code, r²SCAN single point, 4 runs (48 atoms, 1 k-point): from 37 s (charged cell) to 83 s (spin-polarised, charged cell) on 4 vCPUs (Intel Xeon), summing to 3.3 min.", "Its runs, timed or not, include those on the perfect crystal, and any on an element, but not those behind its hull of competing phases."]}}